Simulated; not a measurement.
{"formula": "Ni3Rh2", "space_group": "I4/mmm", "property": "plasma frequency and Fermi velocity", "method": {"name": "r²SCAN", "program": "The DFT code and BoltzTraP2 26.3.1", "known_error": "In our tests on 28 metals, its plasma frequencies missed the measured ones by 13% in the median and were mostly too high, most of all in the magnets Fe and FeSn, at 1.7 and 2.6 times the measured."}, "notes": ["BoltzTraP2 interpolated the bands from 273 irreducible k-points. The sums over the Fermi surface are at 300 K, without spin–orbit coupling. The plasma frequency is Drude's, unscreened. All electrons are taken to have one mean free path λ, which isn't calculated. Correlations that make electrons heavier are left out.", "These are the figures of the magnetic order that is given, and can change much with that order.", "The remaining notes are on the crystal's structure and ground state.", "r²SCAN can give a metal moments that are too large, or that the real one lacks, and can choose the wrong order."], "caution": "The crystal's structure or ground state is in some doubt; see the notes after the results.", "structure": {"cell": {"a": 2.598, "c": 17.93}, "sites": [["Ni", "2a", 0, 0, 0], ["Ni", "4e", 0, 0, 0.2033], ["Rh", "4e", 0, 0, 0.3972]], "relaxed_in": "r²SCAN", "starting_structure": "a calculated one from the Alexandria database"}, "values": {"plasma_frequency_eV": 6.77, "rms_fermi_velocity_1e5_m_per_s": 4.85, "resistivity_times_mean_free_path_1e-16_ohm_m2": 6.09, "lowest_plasma_frequency_eV": 5.79, "highest_plasma_frequency_eV": 7.21, "resistivity_times_mean_free_path_along_best_axis_1e-16_ohm_m2": 5.17, "resistivity_times_mean_free_path_along_worst_axis_1e-16_ohm_m2": 9.43, "spin_polarisation_of_current_percent": 24}, "ground_state": {"method": "r²SCAN", "program": "dft", "energy_above_hull_meV_per_atom": 31, "magnetic_order": "ferromagnetic"}, "notes_on_the_results": {"notes": ["The plasma frequency is 7.21 eV in the ab plane and 5.79 along c, with a root mean square of 6.77.", "The resistivity times λ is 5.17 × 10⁻¹⁶ Ω m² in the ab plane and 9.43 along c, with a harmonic mean of 6.09.", "The mean plasma frequency is 5.33 eV for the majority spin and 4.18 eV for the minority spin, which add in squares. In these sums the two spins have 0.19 and 0.72 states per eV and atom, with root-mean-square velocities of 8.38 and 3.36 × 10⁵ m/s. With one relaxation time, the current's spin polarisation is 24%, in favour of the majority spin.", "The remaining notes are on the crystal's structure and ground state.", "Another structure of this formula, one from Alexandria in space group Immm, lies 13 meV per atom below the crystal.", "The ground state leaves out spin–orbit coupling, which is strong on Rh, and can change or remove the moments, and with them the order and any gap."]}, "run_times": {"this_property": ["r²SCAN single point with band energies (5 atoms, 1,600 k-points, bands at 132 k-points, spin-polarised): 17 s on 4 vCPUs (AMD EPYC).", "r²SCAN single point with band energies, 2 runs (5 atoms, 1,600 k-points, spin-polarised): 14 s (bands at 273 k-points) and 23 s (bands at 320 k-points) on 16 vCPUs (Intel Xeon).", "BoltzTraP2, band interpolation and Boltzmann transport, 2 runs (5 atoms, 18 bands): 35 s (132 irreducible k-points) and 41 s (273 irreducible k-points) on 4 vCPUs (Intel Xeon).", "Together these used 16 vCPU-minutes."]}}